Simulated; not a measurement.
{"formula": "Sc2Ti", "space_group": "C2/m", "property": "relaxed structure and formation energy", "method": {"name": "r²SCAN", "program": "dft", "known_error": "On alloys and other crystals with few anions or none in our tests, it missed measured formation enthalpies by 0.05 eV per atom and volumes by 1.5% on average. Its competing phases and elements may have used any of our builds. Put on one zero, their energies agreed within 0.13 meV per atom in nine of ten, but about one magnetic run in fifty ended in another state."}, "notes": ["A learned potential took the relaxation's first steps, and DFT finished it. No distortion of lower symmetry was looked for, except any that an order of spins or orbitals brings, so the crystal may be unstable against one.", "The hull is built from a list of measured and predicted phases of these elements, in the same method. Most of those were relaxed by a learned potential and then loosely by DFT, which in a few left the potential's cell as it was.", "In our tests the cohesive energies of 22 transition metals missed by 0.4 eV per atom on average, and a compound carries its elements' errors in proportion.", "The states at the Fermi level are averaged over about 0.1 eV.", "A label such as Sc1 counts that element's sites, in the structure's order.", "The formation energy is relative to hcp Sc (ferromagnetic in r²SCAN, unlike the real metal; the moments lower that metal by about 40 meV per Sc atom) and ω-Ti (lower in r²SCAN than its usual form).", "Our list of phases has no other structure of this formula, so none was compared.", "r²SCAN can give a metal moments that are too large, or that the real one lacks, and can choose the wrong order."], "caution": "Some of these results are doubtful; see the notes after them.", "values": {"formation_energy_eV_per_atom": 0.064, "energy_above_hull_meV_per_atom": 64, "cohesive_energy_eV_per_atom": 4.18, "band_gap_eV": 0.0, "states_at_fermi_level_per_eV_per_atom": 0.65, "unenhanced_sommerfeld_coefficient_mJ_per_K2_per_mol_of_atoms": 1.52, "density_g_per_cm3": 3.41, "volume_Å3_per_atom": 22.35, "magnetic_order": "antiferromagnetic", "kind_of_order_is_decided_in_this_method": true, "net_moment_μB_per_formula_unit": 0.0, "dimensions_of_bonding": 3, "is_polar": false, "nearest_neighbours_Å": {"Sc–Sc": 3.02, "Ti–Ti": 3.04, "Sc–Ti": 3.05}, "neighbours": {"Sc1": "8 Sc at 3.02 to 3.28 Å and 4 Ti (2 at 3.11 and 2 at 3.19 Å) [anticuboctahedron]", "Sc2": "5 Ti (2 at 3.05, 2 at 3.08 and 1 at 3.26 Å) and 7 Sc at 3.11 to 3.28 Å [anticuboctahedron]", "Ti": "3 Ti (1 at 3.04 and 2 at 3.20 Å) and 9 Sc at 3.05 to 3.26 Å [anticuboctahedron]"}, "lowest_mixture_of_other_formulas": [{"formula": "Sc", "share_of_atoms": 0.667}, {"formula": "Ti", "share_of_atoms": 0.333}], "energy_above_that_mixture_meV_per_atom": 64}, "structure": {"cell": {"a": 11.616, "b": 3.199, "c": 7.435, "beta": 103.93}, "sites": [["Sc", "4i", 0.1332, 0, 0.0278], ["Sc", "4i", 0.1837, 0, 0.6361], ["Ti", "4i", 0.4707, 0, 0.6884]], "relaxed_in": "r²SCAN", "before_relaxation": {"source": "a guess, made by putting other elements into another crystal's structure, and relaxing or resizing it with learned potentials", "space_group": "C2/m", "cell": {"a": 11.609, "b": 3.199, "c": 7.375, "beta": 102.8}, "sites": [["Sc", "4i", 0.1317, 0, 0.0327], ["Sc", "4i", 0.1852, 0, 0.6361], ["Ti", "4i", 0.4743, 0, 0.6862]]}}, "notes_on_the_results": {"notes": ["The relaxed crystal is itself among the listed phases, one built by analogy with a form of Sc₂Zr.", "In its magnetic order, a distortion strains the crystal by up to 0.5% and shifts atoms by up to 0.02 Å, which is averaged out in the structure that is given."]}, "run_times": {"relaxation_and_ground_state": ["The learned potential PET-MAD, first guess at the structure, which DFT may not use (6 atoms): 13 s on 4 vCPUs (Intel Xeon).", "r²SCAN single point, 3 runs (6 atoms): from 8 s (384 k-points, light settings) to 13 s (81 k-points, spin-polarised) on 4 vCPUs (AMD EPYC), summing to 30 s.", "r²SCAN single point, 38 runs (spin-polarised): from 8 s (6 atoms, 384 k-points, light settings) to 58 s (12 atoms, 384 k-points) on 16 vCPUs, summing to 14 min.", "r²SCAN relaxation, 3 runs (spin-polarised): from 19 s (6 atoms, 324 k-points, 5 steps) to 46 s (12 atoms, 160 k-points, 6 steps) on 16 vCPUs (AMD EPYC), summing to 87 s.", "r²SCAN single point with band energies (12 atoms, 384 k-points, bands at 480 k-points, spin-polarised): 88 s on 16 vCPUs (AMD EPYC).", "Together these used 4.7 vCPU-hours."]}}